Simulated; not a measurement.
{"material": "amorphous SiO₂/largely crystalline HfO₂ with an oxide layer of 50% Ag and 50% Sr, at 10.9×10¹⁴ cations/cm²", "family": "thinner and thicker dipole layers between amorphous silica and largely crystalline hafnia", "design": {"dopant": "Ag", "codopant": "Sr", "share": 50, "cations": 12}, "added_cations_1e14_per_cm2": {"Ag": 5.44, "Sr": 5.44}, "method": "Learned potentials made this structure. NEP89 quenched the two films, and PET-MAD relaxed them, and then, with every mass set to 25 u, melted the middle of the stack at 5000 K, held it at 3200 K for 4.5 ps, cooled it to 1400 K in 9 ps and then to 100 K, and relaxed it. r²SCAN at 500 eV (PAW, Γ point, dipole correction) then relaxed it for up to 12 steps, towards 0.12 eV/Å. Atoms tagged 0 stayed where the potentials put them, and those tagged 2 moved as one body. The undoped stacks' and crystalline oxides' values were calculated beforehand in the DFT code, with the same PAW files. A threshold shift is the vacuum step of a blank, which is the same stack with a layer of HfO₂, less this stack's. The blank's layer has as many cations as this one. What HSE06 adds to the blank is taken from a blank with eight. No cell was tested for whether bonds still join the silica to the hafnia.", "check_against_measurements": "At this dose the method failed its check. With La, Al and Y, mean shifts from the blank were 0.37 V off, where predicting no shift gives 0.29, though the three came out in the measured order. From the stack with no layer, which wasn't the check's zero, they were 0.20 V off. The measured values were interpolated or scaled from other doses, and the other elements and quantities are unchecked at this one. No measured shift was compared for Ag. Measured with Sr alone, in other stacks: the most negative of five caps of unknown dose (Kirsch et al., Applied Physics Letters, 2008), whose shifts were 0.25 to 0.6 V in size (Sivasubramani et al., VLSI Symposium 2007).", "limits": "There is no silicon channel, gate metal or fixed charge, and the layer was put at the interface by hand. The potentials have no explicit long-range electrostatics. PET-MAD's energies favour large dipoles more than r²SCAN's do, so it probably exaggerates differences between layers. The slab's free faces can set its gap. The melt's height is fixed by an assumed volume for each oxide, which the added thickness mostly repeats.", "note": "This is one small glass. Its step scatters from glass to glass by 0.6 to 1.2 V, depending on the layer, so only the mean of many is a prediction. A state's shares are as the DFT code divides it among the atoms, and another division would give other shares.", "zero_of_the_shifts": "The blank only adds HfO₂ to HfO₂, which should shift nothing, yet its vacuum step lies 0.41 ± 0.05 V from that of the stack with no layer, for an unknown cause. So the zero of these shifts is unsure by about that much, and those from the blank were mostly more negative than the measured ones.", "threshold_shift_of_all_cells_V": {"mean": -1.502, "standard_error": 0.084, "cells": 121, "mean_from_the_stack_with_no_layer": -1.075}, "r2SCAN": {"vacuum_step_hafnia_less_silica_eV": 0.513, "slab_gap_eV": 1.926, "highest_filled_state_shares": {"O": 0.46, "Si": 0.0, "Hf": 0.04, "Sr": 0.0, "Ag": 0.5}, "lowest_empty_state_shares": {"O": 0.38, "Si": 0.02, "Hf": 0.04, "Sr": 0.02, "Ag": 0.54}, "threshold_shift_V": -2.23, "largest_force_left_eV_per_angstrom": 0.498, "dopants": {"Ag": {"effective_coordination_number": 2.89, "oxygen_bond_angstrom": 2.28, "share_of_its_oxygens_on_Si": 0.38, "share_of_its_oxygens_on_Hf": 0.69}, "Sr": {"effective_coordination_number": 5.79, "oxygen_bond_angstrom": 2.574, "share_of_its_oxygens_on_Si": 0.53, "share_of_its_oxygens_on_Hf": 0.74}}, "Si_O_Si_bridges": 40, "oxygens_on_one_Si": 16, "O_O_bonds": 0}, "structure_from_the_learned_potentials": {"cell_angstrom": [10.5, 10.5, 30.0], "elements": "O O Si O O O O O O Si Si Si Si O O Si O Si O O O Si Si O O Si O O Si O O O O Si O Si Si O O Si O O O O O O O O Si O O O Si O O O O Si Si Si Si O Si Si O O O O O Si O O Hf O O Hf O Hf Hf O O O Hf Hf O O Hf O Hf O Hf O O O Hf O Hf O O O O O Hf O O O O O O O O O O O O O O O O Hf O O Hf Hf O O O Hf O O Hf Hf O O O Hf O O Hf Hf O Hf Hf Hf Sr Ag Ag O Ag Ag Sr O Sr Sr O Sr O O Sr O O O O Ag Ag", "tags": "110010010100100011101110111010101001111001101001011001010110000100111010212121212121211122222212111112212222111211112111111211222211222212212122111111111111111111111", "positions_angstrom": [[8.657, 5.017, 14.234], [4.503, 8.531, 9.957], [0.344, 5.976, 6.241], [9.718, 9.804, 5.429], [1.323, 7.628, 14.564], [4.152, 6.838, 7.928], [7.251, 0.693, 5.314], [6.78, 7.496, 10.486], [0.529, 8.757, 7.548], [6.962, 1.94, 11.881], [0.458, 9.596, 8.92], [3.5, 6.407, 6.5], [2.098, 7.608, 13.172], [6.832, 5.11, 6.791], [0.654, 3.058, 7.972], [5.507, 4.121, 6.659], [6.696, 10.097, 9.848], [9.413, 0.467, 10.847], [7.967, 5.59, 9.162], [6.113, 8.684, 7.933], [4.026, 3.045, 10.375], [5.454, 3.47, 9.756], [7.1, 5.947, 10.45], [4.323, 5.068, 6.044], [0.264, 0.284, 11.787], [1.729, 10.117, 11.466], [1.404, 6.693, 12.045], [5.189, 3.599, 8.167], [0.45, 2.096, 9.234], [5.562, 2.706, 5.787], [5.014, 5.062, 18.411], [8.28, 10.356, 7.517], [7.96, 5.538, 11.738], [6.818, 10.139, 8.2], [4.544, 0.043, 5.397], [2.793, 2.432, 11.272], [2.462, 2.062, 19.907], [5.668, 1.541, 12.701], [9.555, 9.653, 9.848], [5.759, 1.071, 5.95], [3.595, 9.379, 7.548], [5.711, 9.117, 12.281], [6.609, 2.506, 10.35], [9.48, 6.137, 7.17], [2.709, 3.396, 12.532], [8.721, 3.647, 7.521], [3.735, 7.748, 5.538], [1.621, 9.305, 10.042], [0.486, 8.895, 5.914], [1.519, 2.624, 10.294], [8.141, 0.733, 11.835], [1.92, 6.02, 6.718], [4.563, 8.34, 8.352], [7.703, 3.138, 12.7], [1.916, 9.595, 5.469], [5.717, 5.015, 10.343], [0.292, 7.362, 5.344], [5.947, 8.88, 10.757], [1.103, 6.383, 18.07], [8.717, 0.44, 6.045], [3.476, 9.358, 5.919], [0.119, 4.393, 5.762], [10.071, 3.192, 6.756], [7.563, 4.717, 13.097], [9.642, 1.796, 6.044], [0.574, 0.648, 8.544], [2.255, 9.174, 12.652], [2.864, 0.81, 11.519], [0.963, 4.743, 18.434], [8.234, 5.179, 7.658], [9.544, 1.893, 10.036], [5.866, 0.78, 7.547], [6.632, 5.792, 23.16], [6.821, 5.788, 21.005], [4.883, 6.906, 22.869], [9.894, 3.214, 18.072], [6.631, 4.419, 24.632], [4.936, 5.156, 20.361], [1.385, 3.129, 24.26], [4.767, 5.574, 15.965], [3.134, 4.42, 24.631], [6.742, 0.507, 20.88], [8.383, 8.379, 24.256], [1.239, 0.875, 16.749], [1.386, 9.634, 22.673], [1.094, 2.863, 20.206], [8.141, 4.22, 20.578], [7.898, 9.557, 18.31], [3.132, 5.792, 23.157], [3.132, 9.669, 24.632], [10.133, 0.546, 23.156], [10.133, 4.422, 24.633], [3.133, 1.979, 24.686], [6.633, 7.229, 24.685], [8.703, 0.448, 19.469], [1.384, 4.383, 22.676], [7.112, 8.772, 16.458], [9.933, 5.413, 21.085], [7.047, 7.268, 15.081], [8.548, 3.197, 16.667], [5.307, 1.308, 18.447], [8.381, 4.384, 22.677], [8.383, 3.128, 24.259], [8.874, 9.093, 15.641], [10.133, 1.981, 24.684], [3.132, 7.228, 24.682], [4.883, 1.657, 22.869], [10.133, 7.232, 24.684], [10.01, 1.16, 17.997], [0.556, 0.004, 15.118], [0.944, 2.895, 16.581], [8.381, 9.633, 22.672], [2.596, 6.476, 17.467], [9.993, 10.012, 20.466], [3.198, 0.857, 15.971], [3.644, 3.206, 19.845], [8.382, 6.908, 22.868], [3.042, 5.58, 21.074], [6.263, 3.374, 20.45], [4.582, 7.095, 17.859], [4.797, 8.379, 15.999], [6.661, 7.309, 17.782], [4.439, 0.001, 17.234], [6.633, 0.543, 23.159], [8.658, 4.916, 18.789], [2.41, 1.233, 18.518], [10.132, 9.672, 24.625], [1.384, 8.379, 24.256], [4.883, 9.63, 22.675], [1.384, 1.66, 22.869], [0.239, 8.598, 15.934], [1.263, 4.913, 20.536], [4.884, 4.381, 22.674], [6.634, 1.979, 24.685], [6.634, 9.67, 24.631], [4.884, 8.376, 24.258], [3.193, 0.958, 20.924], [8.383, 1.66, 22.868], [3.133, 0.543, 23.16], [5.209, 6.838, 14.613], [1.383, 6.909, 22.867], [5.238, 1.714, 20.338], [10.132, 5.794, 23.16], [4.884, 3.128, 24.258], [4.394, 10.368, 13.765], [10.276, 3.72, 14.962], [5.644, 8.953, 20.53], [0.999, 6.936, 19.596], [9.121, 0.526, 14.136], [7.38, 1.596, 16.222], [3.238, 3.952, 17.181], [3.639, 7.078, 13.284], [7.291, 5.228, 16.679], [8.665, 7.436, 19.568], [3.954, 9.05, 18.434], [3.387, 5.55, 11.358], [6.046, 5.166, 13.492], [8.842, 2.503, 19.804], [1.823, 9.264, 19.919], [6.085, 0.017, 15.977], [4.756, 7.106, 19.869], [10.382, 6.919, 17.158], [1.155, 9.43, 17.462], [4.656, 3.378, 13.675], [10.285, 5.841, 13.115]]}, "structure_after_r2SCAN": {"cell_angstrom": [10.5, 10.5, 30.0], "elements": "O O Si O O O O O O Si Si Si Si O O Si O Si O O O Si Si O O Si O O Si O O O O Si O Si Si O O Si O O O O O O O O Si O O O Si O O O O Si Si Si Si O Si Si O O O O O Si O O Hf O O Hf O Hf Hf O O O Hf Hf O O Hf O Hf O Hf O O O Hf O Hf O O O O O Hf O O O O O O O O O O O O O O O O Hf O O Hf Hf O O O Hf O O Hf Hf O O O Hf O O Hf Hf O Hf Hf Hf Sr Ag Ag O Ag Ag Sr O Sr Sr O Sr O O Sr O O O O Ag Ag", "tags": "110010010100100011101110111010101001111001101001011001010110000100111010212121212121211122222212111112212222111211112111111211222211222212212122111111111111111111111", "positions_angstrom": [[8.615, 4.912, 14.232], [4.514, 8.577, 9.945], [0.344, 5.976, 6.241], [9.718, 9.804, 5.429], [1.337, 7.459, 14.556], [4.152, 6.838, 7.928], [7.251, 0.693, 5.314], [6.749, 7.473, 10.466], [0.529, 8.757, 7.548], [6.962, 1.924, 11.865], [0.458, 9.596, 8.92], [3.5, 6.407, 6.5], [2.146, 7.507, 13.184], [6.832, 5.11, 6.791], [0.654, 3.058, 7.972], [5.507, 4.121, 6.659], [6.726, 10.091, 9.832], [9.429, 0.472, 10.856], [8.004, 5.624, 9.146], [6.113, 8.684, 7.933], [4.066, 3.002, 10.393], [5.481, 3.421, 9.749], [7.14, 5.944, 10.445], [4.323, 5.068, 6.044], [0.282, 0.26, 11.786], [1.728, 10.051, 11.459], [1.578, 6.439, 12.13], [5.189, 3.599, 8.167], [0.491, 2.094, 9.252], [5.562, 2.706, 5.787], [5.054, 4.827, 18.349], [8.28, 10.356, 7.517], [8.066, 5.567, 11.697], [6.818, 10.139, 8.2], [4.544, 0.043, 5.397], [2.86, 2.341, 11.305], [2.61, 1.751, 19.826], [5.668, 1.575, 12.724], [9.555, 9.664, 9.844], [5.759, 1.071, 5.95], [3.595, 9.379, 7.548], [5.775, 9.172, 12.248], [6.61, 2.412, 10.305], [9.48, 6.137, 7.17], [2.858, 3.204, 12.631], [8.721, 3.647, 7.521], [3.735, 7.748, 5.538], [1.616, 9.267, 10.023], [0.486, 8.895, 5.914], [1.584, 2.564, 10.315], [8.152, 0.73, 11.836], [1.92, 6.02, 6.718], [4.563, 8.34, 8.352], [7.698, 3.169, 12.591], [1.916, 9.595, 5.469], [5.805, 4.949, 10.328], [0.292, 7.362, 5.344], [5.964, 8.885, 10.734], [1.188, 6.117, 18.048], [8.717, 0.44, 6.045], [3.476, 9.358, 5.919], [0.119, 4.393, 5.762], [10.071, 3.192, 6.756], [7.573, 4.74, 13.02], [9.642, 1.796, 6.044], [0.574, 0.648, 8.544], [2.186, 9.062, 12.63], [2.901, 0.704, 11.5], [1.026, 4.476, 18.374], [8.234, 5.179, 7.658], [9.584, 1.903, 10.057], [5.866, 0.78, 7.547], [6.751, 5.42, 23.101], [6.929, 5.45, 20.937], [5.002, 6.534, 22.81], [9.948, 2.956, 17.984], [6.75, 4.047, 24.573], [5.036, 4.78, 20.32], [1.504, 2.757, 24.201], [4.82, 5.032, 15.691], [3.253, 4.048, 24.572], [6.927, 0.204, 20.815], [8.502, 8.007, 24.197], [1.3, 0.652, 16.699], [1.505, 9.262, 22.614], [1.245, 2.565, 20.08], [8.242, 3.899, 20.54], [8.199, 9.191, 18.426], [3.251, 5.42, 23.098], [3.252, 9.297, 24.573], [10.252, 0.174, 23.097], [10.252, 4.05, 24.574], [3.252, 1.607, 24.628], [6.752, 6.856, 24.626], [8.881, 0.206, 19.575], [1.504, 4.011, 22.617], [7.207, 8.548, 16.602], [10.028, 5.068, 21.018], [7.031, 7.076, 15.189], [8.594, 2.924, 16.568], [5.422, 0.915, 18.44], [8.5, 4.012, 22.618], [8.502, 2.756, 24.201], [8.904, 8.869, 15.681], [10.252, 1.608, 24.625], [3.251, 6.856, 24.624], [5.002, 1.285, 22.81], [10.252, 6.859, 24.625], [10.128, 0.896, 18.001], [0.585, -0.231, 15.086], [0.955, 2.653, 16.49], [8.5, 9.261, 22.613], [2.694, 6.197, 17.453], [10.228, 10.177, 20.767], [3.26, 0.596, 15.904], [3.812, 2.866, 19.779], [8.502, 6.536, 22.809], [3.154, 5.196, 21.013], [6.369, 3.043, 20.384], [4.612, 6.887, 18.03], [4.762, 8.076, 16.186], [6.699, 7.038, 17.866], [4.381, -0.311, 17.275], [6.752, 0.171, 23.1], [8.728, 4.618, 18.728], [2.593, 0.96, 18.404], [10.251, 9.3, 24.567], [1.503, 8.007, 24.197], [5.002, 9.258, 22.616], [1.504, 1.288, 22.81], [0.275, 8.374, 15.963], [1.364, 4.587, 20.486], [5.003, 4.009, 22.615], [6.753, 1.606, 24.626], [6.753, 9.298, 24.572], [5.003, 8.004, 24.199], [3.299, 0.629, 20.845], [8.502, 1.287, 22.809], [3.252, 0.171, 23.101], [5.206, 6.655, 14.715], [1.502, 6.536, 22.808], [5.367, 1.364, 20.317], [10.251, 5.422, 23.101], [5.003, 2.756, 24.199], [4.394, 10.317, 13.726], [10.111, 3.15, 14.701], [5.816, 8.653, 20.49], [1.102, 6.656, 19.581], [9.148, 0.387, 14.21], [7.369, 1.332, 16.244], [3.279, 3.694, 17.117], [3.733, 7.17, 13.384], [7.306, 4.954, 16.672], [8.642, 7.011, 19.604], [3.971, 8.798, 18.603], [3.687, 5.345, 11.703], [6.029, 5.235, 13.234], [8.901, 2.228, 19.703], [1.865, 8.989, 20.006], [6.105, -0.296, 16.079], [4.834, 6.79, 19.982], [10.479, 6.674, 17.137], [1.267, 9.208, 17.435], [4.844, 3.269, 14.053], [10.423, 5.567, 13.227]]}, "run_times": ["melt and quench of 2 cells with the learned potential PET-MAD, 64 runs (165 atoms): 2,866 to 7,043 s each on 4 vCPUs (AMD EPYC, Intel Xeon).", "r²SCAN relaxation, 124 runs (165 atoms): 115 to 1,288 s each on 16 vCPUs (AMD EPYC, Intel Xeon).", "HSE06 single point, 4 runs (165 atoms): 513 to 999 s each on 16 vCPUs (AMD EPYC, Intel Xeon)."]}